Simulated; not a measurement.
{"formula": "Zn4Ta2O9", "space_group": "Pbcn", "property": "effective masses", "method": {"name": "r²SCAN without spin–orbit coupling or phonons, as the bare bands' conductivity masses, averaged over each edge's carriers at 300 K", "program": "The DFT code and BoltzTraP2 26.3.1", "known_error": "In our tests against HSE06 with spin–orbit coupling, r²SCAN's mean masses were 8% off for the electrons of 12 semiconductors and 13% off for the holes of nine, which were mostly too light."}, "notes": ["A carrier's mass is the harmonic mean over directions.", "The distance to the next band is the least at one k-point, among the states within 0.1 eV of the edge.", "Coordinates of k are in the reciprocal axes of the conventional cell.", "The remaining notes are on the crystal's structure and ground state.", "In a wide-gap oxide of Ti, V, Nb, Ta, Mo or W, the gap in r²SCAN is typically 0 to 15% below the measured edge of absorption, by our tests."], "structure": {"cell": {"a": 8.936, "b": 5.156, "c": 14.336}, "sites": [["Zn", "8d", 0.163, 0.0037, 0.0016], ["Zn", "8d", 0.1647, 0.003, 0.8001], ["Ta", "8d", 0.0191, 0.4988, 0.1422], ["O", "4c", 0, 0.7823, 0.25], ["O", "8d", 0.0069, 0.1702, 0.4147], ["O", "8d", 0.1437, 0.3547, 0.2496], ["O", "8d", 0.1603, 0.3255, 0.9038], ["O", "8d", 0.1675, 0.3413, 0.5733]], "relaxed_in": "r²SCAN", "starting_structure": "a calculated one from the Alexandria database"}, "values": {"electron_mass_mₑ": 0.6, "electron_masses_by_direction_mₑ": {"along b": 0.51, "along a": 0.52, "along c": 0.92}, "electron_density_of_states_mass_mₑ": 0.59, "effective_density_of_conduction_states_at_300_K_per_cm3": 1.2e+19, "conduction_bottom_at": "Γ", "distance_to_the_next_conduction_band_eV": 0.18, "hole_mass_mₑ": 1.7, "hole_masses_by_direction_mₑ": {"along b": 1.4, "along a": 1.8, "along c": 1.8}, "hole_density_of_states_mass_mₑ": 2.6, "effective_density_of_valence_states_at_300_K_per_cm3": 1e+20, "valence_top_at": "near k = (0.01, 0.34, 0)", "distance_to_the_next_valence_band_eV": 0.02}, "ground_state": {"method": "r²SCAN", "program": "dft", "energy_above_hull_meV_per_atom": 34, "magnetic_order": "none"}, "run_times": {"this_property": ["r²SCAN single point with band energies, 7 runs (60 atoms, 16 k-points): from 11 s (bands at 1 k-point) to 6.7 min (bands at 320 k-points) on 16 vCPUs, summing to 16 min.", "BoltzTraP2, band interpolation and Boltzmann transport (60 atoms, 11 bands, 647 irreducible k-points): 18 s on 4 vCPUs (AMD EPYC).", "Together these used 4.3 vCPU-hours."]}}